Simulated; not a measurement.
{"formula": "LaAuS2", "space_group": "Pnnm", "property": "effective masses", "method": {"name": "r²SCAN+rVV10 without spin–orbit coupling or phonons, as the bare bands' conductivity masses, averaged over each edge's carriers at 300 K", "program": "The DFT code and BoltzTraP2 26.3.1", "known_error": "In our tests against HSE06 with spin–orbit coupling, r²SCAN's mean masses were 8% off for the electrons of 12 semiconductors and 13% off for the holes of nine, which were mostly too light."}, "notes": ["A carrier's mass is the harmonic mean over directions.", "The distance to the next band is the least at one k-point, among the states within 0.1 eV of the edge.", "Spin–orbit coupling on its heavy atoms can change the masses markedly.", "Coordinates of k are in the reciprocal axes of the conventional cell.", "The remaining notes are on the crystal's structure and ground state.", "The gap in r²SCAN+rVV10 is typically 20 to 30% too narrow, by our tests.", "With spin–orbit coupling a gap in r²SCAN+rVV10 is usually too narrow, so it needn't be nearer the real one than the gap without."], "structure": {"cell": {"a": 6.178, "b": 7.369, "c": 4.428}, "sites": [["La", "2a", 0, 0, 0], ["Au", "2c", 0, 0.5, 0], ["S", "4g", 0.2974, 0.3086, 0]], "relaxed_in": "r²SCAN+rVV10", "starting_structure": "a calculated one from the Alexandria database"}, "values": {"electron_mass_mₑ": 0.42, "electron_masses_by_direction_mₑ": {"along b": 0.3, "along c": 0.49, "along a": 0.54}, "electron_density_of_states_mass_mₑ": 0.75, "effective_density_of_conduction_states_at_300_K_per_cm3": 1.6e+19, "conduction_bottom_at": "zone-boundary point k = (0, 0.5, 0.5)", "distance_to_the_next_conduction_band_eV": 0.0, "hole_mass_mₑ": 0.85, "hole_masses_by_direction_mₑ": {"along b": 0.65, "along a": 0.93, "along c": 1.1}, "hole_density_of_states_mass_mₑ": 2.7, "effective_density_of_valence_states_at_300_K_per_cm3": 1.1e+20, "valence_top_at": "near k = (0.34, 0, 0.26)", "distance_to_the_next_valence_band_eV": 0.0}, "ground_state": {"method": "r²SCAN+rVV10", "program": "dft", "energy_above_hull_meV_per_atom": 59, "magnetic_order": "none"}, "notes_on_the_results": {"notes": ["Two bands meet at the conduction bottom."]}, "run_times": {"this_property": ["r²SCAN+rVV10 single point with band energies, 2 runs (8 atoms, 54 k-points): 12 s (bands at 1 k-point) and 16 s (bands at 60 k-points) on 4 vCPUs (AMD EPYC).", "r²SCAN+rVV10 single point with band energies, 5 runs (8 atoms, 54 k-points): from 8 s (bands at 249 k-points) to 15 s (bands at 320 k-points) on 16 vCPUs (AMD EPYC), summing to 53 s.", "BoltzTraP2, band interpolation and Boltzmann transport (8 atoms, 6 bands, 796 irreducible k-points): 26 s on 4 vCPUs (Intel Xeon).", "Together these used 18 vCPU-minutes."]}}